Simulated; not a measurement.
{"formula": "CaScZn2", "space_group": "P4/mmm", "property": "orbital make-up of the electronic states", "method": {"name": "r²SCAN, with Löwdin's projections of the states", "program": "our DFT code", "known_error": "In our tests on 61 crystals, our DFT code and VASP agreed within 0.05 eV on a centre and 1 point on a share nine times in ten, but another choice of orbitals often changes a share by 10 to 60% of itself, and typically moves a centre by 0.1 eV, or by 0.3 for an early metal's d and 0.7 for a metal's p."}, "notes": ["Our DFT code projects the states on free atoms' orbitals, made orthogonal by Löwdin's method, and our own script averages over energy, so counts and shares are approximate.", "A shell's centre is the mean energy of the middle 80% of its filled states, over all its element's atoms, and its marks are the means around their 10% and 90% points. Its count includes its share of the bonds, so a formally empty shell has one too.", "In our tests against measurement (in arXiv:1505.05245 and arXiv:2007.11150), r²SCAN put the d states of Zn and Cd 1.6 to 3.2 eV too high.", "Energies are from the Fermi level, and states are counted down to −17 eV. A shell may have gaps between its marks, so its centre is a mean and needn't be a level. Weight in a distant band can pull a mark far out, and the centre too.", "Densities of states are of both spins, and are converged to about 5%, except beside narrow peaks and in dips. Those at the Fermi level are averaged over about 0.1 eV, so beside a steep edge they take in its tail.", "The empty d shell of Ca is projected on for the shares, and not for the counts.", "The d shells of Ca and Sc are wide enough to take in part of the neighbours' states, so their weight in the filled states and at the Fermi level can be too high."], "caution": "Some of these results are doubtful; see the notes after them.", "values": {"filled_shells": {"Sc 3d": {"electrons_per_atom": 2.2, "centre_eV": -1.29, "lower_mark_eV": -4.0, "upper_mark_eV": -0.2}, "Zn 3d": {"electrons_per_atom": 10.0, "centre_eV": -7.22, "lower_mark_eV": -7.3, "upper_mark_eV": -7.1}}, "states_at_the_fermi_level_per_eV_per_atom": 0.48, "mean_states_per_eV_per_atom_in_ranges_from_the_fermi_level": {"−1.5 to 0 eV": 0.66, "−0.3 to 0 eV": 0.58, "0 to 0.3 eV": 0.49, "0 to 1.5 eV": 0.61}, "shares_at_the_fermi_level_percent": {"Sc 3d": 40, "Ca 3d": 19, "Zn 3d": 1, "the rest": 40}, "states_at_the_fermi_level_per_eV_per_atom_of_its_element": {"Ca 3d": 0.37, "Sc 3d": 0.78, "Zn 3d": 0.007}}, "structure": {"cell": {"a": 4.942, "c": 3.421}, "sites": [["Ca", "1a", 0, 0, 0], ["Sc", "1c", 0.5, 0.5, 0], ["Zn", "2e", 0, 0.5, 0.5]], "relaxed_in": "r²SCAN", "starting_structure": "a calculated one from the Alexandria database"}, "ground_state": {"method": "r²SCAN", "program": "our DFT code", "energy_above_hull_meV_per_atom": 62, "magnetic_order": "none"}, "notes_on_the_results": {"notes": ["Within 1.5 eV of the Fermi level the density of states, per eV and atom and averaged over about 0.1 eV, is highest (0.89) at +0.70 eV. It stays above half of that from +0.12 to +1.13 eV. Within 1.5 eV of the Fermi level it is lowest (0.34) at the lower end of that range.", "The rest of the states lies in shells that aren't named, such as most elements' outer s, or in no orbital, as between the atoms. At the Fermi level it is so large that the named shells are a poor description. Most metals' empty p shells aren't projected on, so their neighbours' counts and shares take in part of that weight."]}, "run_times": {"this_property": ["Our DFT code, r²SCAN single point with density of states, 2 runs (4 atoms, 490 k-points, 3,211-point k-mesh for the density of states): 15 to 19 s each on 4 vCPUs (Intel Xeon).", "Of these, the runs added for the analysis of the shells (methods run: r²SCAN) used 76 vCPU-seconds.", "Of these, the runs added for the analysis of the Fermi level (methods run: r²SCAN) used 60 vCPU-seconds.", "A calculation may also rest on runs that weren't added for it."]}}